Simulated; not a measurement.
{"formula": "LaNi2Al3", "space_group": "Cmcm", "property": "dilute substitutional solute", "of": {"solute": "Pd"}, "method": {"name": "r²SCAN supercell, relaxed in a fixed cell and corrected for its strain", "program": "dft", "known_error": "In pure non-magnetic metals, plain r²SCAN missed 22 measured heats of solution by 0.13 eV on average and up to 0.5, 32 changes of volume by 0.6 Å³ and up to 3.8, with transition metals' the worst, and 18 bindings with a vacancy by 0.07 eV and up to 0.2, and all three heats at saturation were 0.3 to 0.7 eV too high; no compound was checked."}, "notes": ["One atom of Pd took the place of one of Ni or Al or La in a supercell of 48 atoms that repeats every 9.3 Å, and the atoms were relaxed in the fixed cell. Each of four unlike sites was calculated.", "An element's sites are numbered in the order in which the structure lists them."], "caution": "Some of these results are doubtful; see the notes after them.", "values": {"replaces": "Ni", "heat_of_solution_from_its_element_eV": -1.32, "chemical_potential_of_the_replaced_atom_for_that_heat_from_its_element_eV": -0.86, "heat_of_solution_at_saturation_eV": 0.21, "change_of_volume_Å3_per_solute_atom": 6.6}, "structure": {"cell": {"a": 10.213, "b": 7.765, "c": 5.098}, "sites": [["La", "4c", 0, 0.1499, 0.25], ["Ni", "8e", 0.3014, 0, 0], ["Al", "4c", 0, 0.5623, 0.25], ["Al", "8g", 0.1993, 0.7772, 0.25]], "relaxed_in": "r²SCAN", "starting_structure": "a measured one from the Crystallography Open Database"}, "ground_state": {"method": "r²SCAN", "program": "dft", "energy_above_hull_meV_per_atom": 0, "magnetic_order": "none"}, "notes_on_the_results": {"notes": ["Its heat of solution on Ni is −1.32 eV, counted from fcc Pd (space group Fm-3m, ferromagnetic in r²SCAN, unlike the real metal; the moments lower that metal by about 10 meV per Pd atom), so dissolving it gives off heat. That is for the growth of the host that favours the solute most, with a chemical potential, counted from the element at 0 K, of −0.86 eV for Ni, in equilibrium with solid LaNi₂Al₅ from the Materials Project and solid LaAl₂ from the Materials Project. The heat would be −0.56 eV on Al1, −0.22 eV on Al2 and 1.10 eV on La, in the growth that favours each. So those differences needn't be site preferences. The Pd prefers the site of Ni to that of Al1 by 1.14 eV where the host is grown poorest in Ni, the site of Ni to that of Al1 by 0.29 eV where it is poorest in Al, and the site of Ni to that of Al1 by 1.05 eV where it is poorest in La. At saturation the heat on Ni is 0.21 eV, with chemical potentials, counted from the elements at 0 K, of −1.44 eV for Pd and −0.77 eV for Ni, in equilibrium with solid LaPd₂Al₃ from the Materials Project. The higher the heat at saturation, the less dissolves.", "With the Pd on Ni, relaxing moves the nearest atoms: 6 Al by 0.06 Å outwards on average; 2 Ni by 0.05 Å outwards. The Pd ends 0.03 Å off the site, and as nearest neighbours has 6 Al at 2.44 to 2.56 Å and 2 Ni at 2.60 Å. By the cell's stress and the host's bulk modulus, each atom of Pd would swell the crystal by 6.6 Å³, or 39% of a mean atom's volume. For the fixed cell's strain, 0.01 eV has been taken off its energy there. The Pd has next to no moment.", "On Al1 the Pd would change the volume by −0.2 Å³, and has 4 Al at 2.47 to 2.68 Å and 4 Ni at 2.62 Å. On Al2 it would change the volume by +1.6 Å³, and has 3 Al at 2.49 to 2.77 Å and 4 Ni at 2.52 to 2.63 Å. On La it would change the volume by −4.2 Å³, ends 1.07 Å off the site, and has 5 Al at 2.48 to 2.97 Å and 2 Ni at 2.95 Å.", "No site between the atoms was calculated. Each cell was relaxed again after the Pd had been pushed 0.3 Å off its place, so that no symmetry could hold it. That lowered the cell's energy by 0.14 eV for the lone Pd on La, and the results above are for that form. A lower form may still have been missed. Zero-point motion and the entropy of vibrations are left out.", "The remaining notes are on the crystal's structure and ground state.", "Learned potentials relaxed some other structures of this formula and put them higher, and DFT didn't calculate them, so one may still be lower."]}, "run_times": {"this_property": ["Choice of a supercell: 2 s on 16 vCPUs (Intel Xeon).", "r²SCAN single point (12 atoms, 768 k-points): 36 s on 4 vCPUs (Intel Xeon 6975P-C).", "r²SCAN single point, 12 runs: from 12 s (12 atoms, 768 k-points) to 3.4 min (48 atoms, 192 k-points) on 16 vCPUs, summing to 14 min.", "r²SCAN relaxation in a fixed cell, 13 runs (48 atoms, 3×3×3 k-mesh): from 24 s (4 steps) to 77 s (8 steps) on 16 vCPUs, summing to 9.1 min.", "Together these used 6.2 vCPU-hours.", "Its runs, timed or not, include those on the perfect crystal, but not any shared ones behind its elements' energies and its competing phases."]}}